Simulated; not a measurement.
{"film": "amorphous Ta₂O₅", "guest": "Ru", "charge": "+3", "method": "Plane-wave PAW DFT in our DFT code, at Γ, in fixed periodic cells with one added atom of the guest. Many starts were proposed by a learned potential, and r²SCAN found every structure here, with a cutoff of 330 eV, coarse grids and a held total spin. Energies are single points at those structures, with a free spin and the program's search for lower electronic states, in r²SCAN, r²SCAN+rVV10 and PBEsol at 570 eV, and in HSE06 and DD-PBE0 at 510 eV. (The cutoffs are smooth, and the program's warnings quote their upper ends, 10% higher.) Another method may prefer another site, spin or path than r²SCAN's. DD-PBE0 is PBE0 with 1/ε∞ of exact exchange, here 0.23. A full shell with a wide gap was tested for a magnetic state only in r²SCAN. There is no spin–orbit coupling, and no thermal or zero-point term. A cell's highest filled and lowest empty Kohn–Sham levels are given where they lie at the guest, shifted for its images, which can put them outside the gap.", "cells": "The film is modelled by 6 periodic cells, with no surface, which were chosen from 8 for a low energy and a wide gap. First the learned potential PET-MAD-S 1.6 quenched them from the melt at a median rate of about 70 K/ps, with springs to keep hot anions from pairing. r²SCAN, in an earlier build of our DFT code, then aged each by keeping whichever of over 100 local disturbances lowered it, and r²SCAN+rVV10 relaxed it to zero stress. This record uses 3 of them.", "check_against_measurements": "This film and charge haven't been checked. In the method's main check, which it missed, singly charged ions' barriers in SiO₂ and As₂Se₃ were about a quarter too low. Six looser comparisons were from 56% too low to 31% too high, and four disputed or doubtful measurements were missed by factors of 2 to 9.", "known_errors": "Cells' barriers scatter by a median 21% of their mean. A missed chain leaves a barrier too high, and a missed site too low. Searched twice as hard from another seed, 11 barriers under 2.8 eV moved by a mean of 7% (37% at worst). Higher ones are usually too high: 11 moved by a mean of 12% (39% at worst), mostly downwards. The RPA, at r²SCAN's structures, differed from 113 full shells' barriers by a mean of 4%, and VASP's r²SCAN from 14 barriers by 1%. In cells four times as large, 9 barriers at charge +1 moved by a mean of 1.4%, and 3 other saddles weren't found again. Real films have rarer and deeper traps, and other defects, than a few small cells do.", "film_alone": {"atoms_in_a_cell": {"O": 75, "Ta": 30}, "density_g_per_cm3": 7.82, "r²SCAN_permittivity_at_Γ_as_a_median_of_three_cells": {"static": 22.33, "optical": 4.35}, "gap_at_Γ_eV": {"r²SCAN": 3.74, "r²SCAN+rVV10": 3.73, "PBEsol": 3.27, "HSE06": 4.81, "DD-PBE0": 5.39}}, "definitions": "A cell's barrier is the highest top on the lowest chain of hops found that takes the guest from its lowest site to a site at least 10 Å away, and counts from the lowest site. The search, in r²SCAN, pulled the guest from the low sites in many directions, ran elastic bands between some of them, converged the saddles that mattered, and relaxed to both sides of each. The other methods were run only at the first site and r²SCAN's one or two highest tops, so they can miss their own highest. It's that atom's own barrier, with no field and no other defect. The charge is the whole cell's, and the barrier has no correction for its images. The film's strain energy is that of its atoms as they stand, with the guest taken away, over the untouched film. Its lasting change compares the last site with the first, each emptied and relaxed. Two of the film's atoms count as bonded up to 0.33 Å over their covalent radii's sum, unless both are Si, Ge, B or P and they share two or more N, O or C neighbours. A bond is listed as broken or made only if their distance also changes by over 0.5 Å, and a metal's contacts with metals, Si or Ge aren't listed.", "this_charge's_mean_energy_over_the_stablest_at_mid-gap_eV": {"r²SCAN": 0.0, "HSE06": 0.0}, "mean_barrier_eV": {"r²SCAN": 2.4, "r²SCAN+rVV10": 2.41, "PBEsol": 2.47, "HSE06": 2.43, "DD-PBE0": 2.43}, "methods_spread_percent_of_r²SCAN's": 3, "methods_agree_on_the_cells'_order": false, "rates": {"about": "log₁₀ of the rate a second of such a move, from each method's mean barrier, with an assumed prefactor of 10¹³ a second, no field, and the film and the charge unchanged. An error of 0.2 eV is 1.5 powers of ten at 400 °C.", "100 °C": {"r²SCAN": -19.4, "r²SCAN+rVV10": -19.5, "PBEsol": -20.4, "HSE06": -19.8, "DD-PBE0": -19.8, "r²SCAN's_slowest_and_fastest_cells": [-21.3, -17.1]}, "400 °C": {"r²SCAN": -5.0, "r²SCAN+rVV10": -5.0, "PBEsol": -5.5, "HSE06": -5.2, "DD-PBE0": -5.2, "r²SCAN's_slowest_and_fastest_cells": [-6.0, -3.7]}}, "by_cell": {"cell 1": {"search": "457 pulls and 14 bands met 160 sites and 36 converged saddles, in 14,163 force calls, of which the last 3,940 gained little or nothing.", "barrier_eV": {"r²SCAN": 2.23, "r²SCAN+rVV10": 2.23, "PBEsol": 2.53, "HSE06": 2.3, "DD-PBE0": 2.29}, "r²SCAN": {"lowest_site": {"film's_bonds_changed": "none", "neighbours_Å": "O 1.98, O 2.04, O 2.04, O 2.08, O 2.09, O 2.20", "guest's_Bader_charge_e": 1.59, "cell's_moment_μB": 1.0, "guest's_Hirshfeld_moment_μB": 0.82, "highest_filled_level": {"over_the_film's_valence_edge_eV": 0.94, "share_on_the_guest": 0.67}, "lowest_empty_level": {"over_the_film's_valence_edge_eV": 2.01, "share_on_the_guest": 0.69}, "film's_strain_energy_eV": 4.23, "atoms_within_3.6_Å_of_the_guest_xyz": "O 0.79 1.32 1.24; O -1.02 -1.42 -1.04; O 1.12 1.20 -1.21; O -0.50 -0.68 1.90; O -1.24 1.61 -0.48; O 1.38 -1.71 0.06; Ta 0.72 -2.05 -1.74; Ta 0.40 2.89 -0.01; Ta 0.66 0.65 3.05; O 1.43 -0.80 -2.82; O -3.15 -0.02 -1.68; Ta -2.41 -1.20 2.38"}, "highest_top": {"distance_from_the_lowest_site_Å": 4.2, "film's_bonds_changed_since_then": "none", "neighbours_Å": "O 1.86, O 1.96, O 1.97", "guest's_Bader_charge_e": 1.48, "cell's_moment_μB": 1.0, "guest's_Hirshfeld_moment_μB": 0.77, "highest_filled_level": {"over_the_film's_valence_edge_eV": 0.68, "share_on_the_guest": 0.67}, "lowest_empty_level": {"over_the_film's_valence_edge_eV": 1.99, "share_on_the_guest": 0.66}, "film's_strain_energy_eV": 4.57, "atoms_within_3.6_Å_of_the_guest_xyz": "O -0.91 1.60 -0.29; O 1.89 -0.16 -0.52; O -0.18 -1.18 -1.57; O 0.34 -1.39 2.47; Ta 1.63 -0.68 -2.37; O -2.62 -0.15 -1.46; O -1.16 0.85 2.69; O 0.72 0.99 -2.88; O -1.62 -2.74 -0.01; Ta -2.15 -1.93 -1.60; O 2.53 0.96 1.97; O 1.78 2.99 0.19; Ta -3.09 1.53 -0.59; Ta 0.03 3.55 0.09; O 0.95 -3.39 0.66"}, "hops": [{"top_eV": 1.29, "neighbours_at_the_top_Å": "O 1.92, O 1.96, O 2.06, O 2.17, O 2.28", "next_site_eV": 0.78, "neighbours_there_Å": "O 1.96, O 2.00, O 2.02, O 2.04, O 2.17, O 2.23", "guest_moves_Å": 2.2, "film's_largest_move_Å": 0.8}, {"top_eV": 2.23, "neighbours_at_the_top_Å": "O 1.86, O 1.96, O 1.97", "next_site_eV": 0.7, "neighbours_there_Å": "O 1.89, O 2.01, O 2.12, O 2.20, O 2.38", "guest_moves_Å": 4.7, "film's_largest_move_Å": 0.8, "lesser_sites_passed": 4}, {"top_eV": 1.55, "neighbours_at_the_top_Å": "O 1.98, O 2.00, O 2.15, O 2.17, O 2.49", "next_site_eV": 1.2, "neighbours_there_Å": "O 1.89, O 1.98, O 2.16, O 2.17, O 2.18, O 2.58", "guest_moves_Å": 0.4, "film's_largest_move_Å": 1.6}, {"top_eV": 2.0, "neighbours_at_the_top_Å": "O 1.90, O 1.99, O 2.04, O 2.15, O 2.46", "next_site_eV": 0.76, "neighbours_there_Å": "O 2.00, O 2.04, O 2.05, O 2.13, O 2.14, O 2.31", "guest_moves_Å": 4.6, "film's_largest_move_Å": 1.5, "lesser_sites_passed": 5}, {"top_eV": 1.73, "neighbours_at_the_top_Å": "O 1.94, O 1.95, O 1.95, O 1.96, O 2.66", "next_site_eV": 0.55, "neighbours_there_Å": "O 2.02, O 2.03, O 2.04, O 2.05, O 2.07, O 2.13", "guest_moves_Å": 4.4, "film's_largest_move_Å": 1.0, "lesser_sites_passed": 3}, {"top_eV": 2.05, "neighbours_at_the_top_Å": "O 1.94, O 2.01, O 2.04, O 2.04, O 2.06, O 2.42", "next_site_eV": 1.86, "neighbours_there_Å": "O 1.94, O 1.99, O 1.99, O 2.02, O 2.04", "guest_moves_Å": 1.3, "film's_largest_move_Å": 0.8, "lesser_sites_passed": 1}], "film's_bonds_changed_at_the_end": "none", "lasting_change_in_the_film_eV": 0.0}}, "cell 2": {"search": "13 paths that a learned potential proposed, 405 pulls and 25 bands met 224 sites and 61 converged saddles, in 18,139 force calls, of which the last 3,915 gained little or nothing.", "barrier_eV": {"r²SCAN": 2.44, "r²SCAN+rVV10": 2.45, "PBEsol": 2.43, "HSE06": 2.45, "DD-PBE0": 2.45}, "r²SCAN": {"lowest_site": {"film's_bonds_changed": {"broken": {"Ta–O": 4}, "made": {"Ta–O": 5}}, "neighbours_Å": "O 1.96, O 1.99, O 2.02, O 2.12, O 2.12, O 2.17", "guest's_Bader_charge_e": 1.53, "cell's_moment_μB": 1.0, "guest's_Hirshfeld_moment_μB": 0.77, "highest_filled_level": {"over_the_film's_valence_edge_eV": 1.33, "share_on_the_guest": 0.66}, "lowest_empty_level": {"over_the_film's_valence_edge_eV": 2.37, "share_on_the_guest": 0.64}, "film's_strain_energy_eV": 5.67, "atoms_within_3.6_Å_of_the_guest_xyz": "O 0.21 1.01 -1.67; O -1.46 -1.09 -0.80; O -1.23 1.54 0.46; O -0.50 -0.95 1.83; O 1.05 -1.34 -1.27; O 1.57 0.97 1.15; Ta -1.44 0.67 2.19; Ta -0.90 -1.65 -2.46; O 2.78 1.05 -1.14; Ta -0.72 2.88 -1.19; Ta 1.86 -2.77 -0.04; O 0.05 -3.41 0.20; Ta 1.96 0.25 -2.80; O 1.06 3.23 -0.47; O 3.19 -1.43 0.28; Ta 3.43 0.37 0.64; O 1.47 -2.50 1.98; O -0.12 2.15 2.79"}, "highest_top": {"distance_from_the_lowest_site_Å": 2.8, "film's_bonds_changed_since_then": {"broken": {"Ta–O": 3}, "made": {"Ta–O": 4}}, "neighbours_Å": "O 1.88, O 1.99, O 2.08, O 2.13, O 2.60", "guest's_Bader_charge_e": 1.47, "cell's_moment_μB": 1.0, "guest's_Hirshfeld_moment_μB": 0.76, "highest_filled_level": {"over_the_film's_valence_edge_eV": 0.57, "share_on_the_guest": 0.62}, "lowest_empty_level": {"over_the_film's_valence_edge_eV": 1.69, "share_on_the_guest": 0.54}, "film's_strain_energy_eV": 4.47, "atoms_within_3.6_Å_of_the_guest_xyz": "O 1.45 0.80 0.90; O 0.44 -1.81 -0.71; O -1.43 0.56 -1.41; O -0.44 -0.62 1.99; O 0.66 1.58 -1.95; Ta -2.46 1.70 -0.28; O -1.58 2.23 1.39; Ta 2.03 2.23 -0.74; Ta 1.29 0.17 2.82; O 2.92 0.52 -1.47; O -1.95 -2.70 0.50; O -3.37 0.27 0.33; O 0.87 3.26 0.36; O 2.10 -1.41 2.47; Ta -0.34 0.88 -3.43; Ta -1.55 -2.28 2.29"}, "hops": [{"top_eV": 2.44, "neighbours_at_the_top_Å": "O 1.88, O 1.99, O 2.08, O 2.13, O 2.60", "next_site_eV": 0.48, "neighbours_there_Å": "O 1.99, O 2.02, O 2.07, O 2.08, O 2.09, O 2.09", "guest_moves_Å": 2.7, "film's_largest_move_Å": 0.9, "lesser_sites_passed": 8}, {"top_eV": 1.86, "top_is": "the highest point of a pull or a band, as no saddle converged", "neighbours_at_the_top_Å": "O 1.87, O 1.94, O 2.00, O 2.02, O 2.42", "next_site_eV": 1.25, "neighbours_there_Å": "O 1.93, O 1.93, O 2.01, O 2.06, O 2.08, O 2.19", "guest_moves_Å": 2.5, "film's_largest_move_Å": 0.8, "lesser_sites_passed": 2}, {"top_eV": 2.41, "neighbours_at_the_top_Å": "O 1.94, O 1.98, O 2.00, O 2.05, O 2.10, O 2.33, O 2.42, Ta 2.57", "next_site_eV": 0.38, "neighbours_there_Å": "O 1.90, O 1.97, O 2.00, O 2.04, O 2.15", "guest_moves_Å": 2.9, "film's_largest_move_Å": 0.4, "lesser_sites_passed": 4}, {"top_eV": 1.67, "neighbours_at_the_top_Å": "O 1.97, O 1.99, O 2.02, O 2.09, O 2.37", "next_site_eV": 1.01, "neighbours_there_Å": "O 1.91, O 1.95, O 2.04, O 2.07, O 2.11, O 2.21", "guest_moves_Å": 2.4, "film's_largest_move_Å": 0.9, "lesser_sites_passed": 2}, {"top_eV": 2.01, "neighbours_at_the_top_Å": "O 1.96, O 2.00, O 2.03, O 2.11, O 2.11, O 2.28, O 2.57", "next_site_eV": 0.72, "neighbours_there_Å": "O 1.97, O 1.99, O 2.06, O 2.07, O 2.07, O 2.11", "guest_moves_Å": 0.1, "film's_largest_move_Å": 0.8, "lesser_sites_passed": 1}, {"top_eV": 1.99, "neighbours_at_the_top_Å": "O 1.89, O 2.00, O 2.02, O 2.03, O 2.51, O 2.65", "next_site_eV": 0.83, "neighbours_there_Å": "O 1.97, O 2.01, O 2.02, O 2.04, O 2.05", "guest_moves_Å": 2.8, "film's_largest_move_Å": 0.9, "lesser_sites_passed": 5}], "film's_bonds_changed_at_the_end": {"broken": {"Ta–O": 10}, "made": {"Ta–O": 9}}, "lasting_change_in_the_film_eV": -0.34}}, "cell 3": {"search": "4 paths that a learned potential proposed, 165 pulls and 7 bands met 155 sites and 30 converged saddles, in 8,263 force calls, of which the last 3,618 gained little or nothing.", "barrier_eV": {"r²SCAN": 2.54, "r²SCAN+rVV10": 2.56, "PBEsol": 2.44, "HSE06": 2.54, "DD-PBE0": 2.54}, "r²SCAN": {"lowest_site": {"film's_bonds_changed": {"broken": {"Ta–O": 3}, "made": {"Ta–O": 3}}, "neighbours_Å": "O 1.95, O 1.98, O 2.04, O 2.10, O 2.10, O 2.32", "guest's_Bader_charge_e": 1.53, "cell's_moment_μB": 1.0, "guest's_Hirshfeld_moment_μB": 0.78, "highest_filled_level": {"over_the_film's_valence_edge_eV": 1.12, "share_on_the_guest": 0.67}, "lowest_empty_level": {"over_the_film's_valence_edge_eV": 2.2, "share_on_the_guest": 0.67}, "film's_strain_energy_eV": 4.6, "atoms_within_3.6_Å_of_the_guest_xyz": "O 0.77 0.65 -1.67; O 0.07 1.79 0.85; O -0.54 -0.51 1.91; O 1.82 0.00 1.04; O -1.84 0.41 -0.91; O -0.17 -2.10 -0.97; Ta 1.26 -1.74 1.76; Ta -1.03 0.71 -2.77; Ta -1.10 1.69 2.47; O -2.57 1.33 1.46; Ta 2.07 2.03 1.62; O 2.31 -1.36 -1.98; Ta 2.84 0.41 -1.74; O 2.04 -2.67 0.38; O 2.83 2.08 -0.24"}, "highest_top": {"distance_from_the_lowest_site_Å": 3.3, "film's_bonds_changed_since_then": {"broken": {"Ta–O": 5}, "made": {"Ta–O": 5}}, "neighbours_Å": "O 1.92, O 1.98, O 2.00, O 2.05, O 2.07", "guest's_Bader_charge_e": 1.55, "cell's_moment_μB": 1.0, "guest's_Hirshfeld_moment_μB": 0.79, "highest_filled_level": {"over_the_film's_valence_edge_eV": 0.84, "share_on_the_guest": 0.63}, "lowest_empty_level": {"over_the_film's_valence_edge_eV": 2.0, "share_on_the_guest": 0.68}, "film's_strain_energy_eV": 5.27, "atoms_within_3.6_Å_of_the_guest_xyz": "O 1.60 1.07 0.01; O 0.29 -0.35 -1.93; O 0.01 0.50 1.93; O 0.48 -1.78 0.90; O -1.87 -0.79 0.42; Ta -1.00 -1.47 2.25; Ta 1.62 1.92 1.70; O 2.56 -1.39 -1.24; Ta 1.94 -2.69 -0.11; O -0.16 2.96 1.50; Ta 2.19 0.00 -2.64; Ta -3.34 -0.79 -0.78; Ta -0.92 0.02 -3.41"}, "hops": [{"top_eV": 2.01, "neighbours_at_the_top_Å": "O 1.90, O 1.97, O 1.98, O 2.08, O 2.67", "next_site_eV": 1.99, "neighbours_there_Å": "O 1.93, O 1.98, O 2.00, O 2.04, O 2.06", "guest_moves_Å": 3.4, "film's_largest_move_Å": 1.7, "lesser_sites_passed": 2}, {"top_eV": 2.54, "neighbours_at_the_top_Å": "O 1.92, O 1.98, O 2.00, O 2.05, O 2.07", "next_site_eV": 1.56, "neighbours_there_Å": "O 1.95, O 1.98, O 2.09, O 2.12, O 2.12, O 2.19", "guest_moves_Å": 0.5, "film's_largest_move_Å": 1.9, "lesser_sites_passed": 3}, {"top_eV": 2.5, "neighbours_at_the_top_Å": "O 1.94, O 1.98, O 2.05, O 2.06, O 2.24, O 2.66", "next_site_eV": 1.64, "neighbours_there_Å": "O 1.95, O 1.96, O 2.04, O 2.04, O 2.08", "guest_moves_Å": 3.5, "film's_largest_move_Å": 0.5, "lesser_sites_passed": 5}, {"top_eV": 2.35, "neighbours_at_the_top_Å": "O 1.96, O 2.01, O 2.04, O 2.06, O 2.25, O 2.32", "next_site_eV": 1.49, "neighbours_there_Å": "O 1.97, O 1.97, O 1.97, O 2.04, O 2.06", "guest_moves_Å": 1.6, "film's_largest_move_Å": 1.0, "lesser_sites_passed": 1}, {"top_eV": 2.24, "neighbours_at_the_top_Å": "O 2.03, O 2.11, O 2.12, O 2.14, O 2.15, O 2.33", "next_site_eV": 0.74, "neighbours_there_Å": "O 1.98, O 2.02, O 2.05, O 2.05, O 2.15, O 2.18", "guest_moves_Å": 1.9, "film's_largest_move_Å": 0.4, "lesser_sites_passed": 3}, {"top_eV": 2.14, "neighbours_at_the_top_Å": "O 1.92, O 1.96, O 1.98, O 2.04, O 2.07, O 2.60", "next_site_eV": 1.16, "neighbours_there_Å": "O 1.97, O 2.01, O 2.03, O 2.07, O 2.15, O 2.23", "guest_moves_Å": 4.0, "film's_largest_move_Å": 0.7, "lesser_sites_passed": 3}], "film's_bonds_changed_at_the_end": {"broken": {"Ta–O": 4}, "made": {"Ta–O": 5}}, "lasting_change_in_the_film_eV": -0.21}}}, "doubts": ["Some of these results are doubtful; see the notes after them."], "notes_on_the_results": {"doubts": ["In the single step over the highest top in cell 3, one of the film's atoms moves 1.4 Å, and the guest only 0.2 Å. That may be what frees the guest, or a lower chain may avoid it."]}, "run_times": ["further relaxations at one charge, in r²SCAN at the searches' cutoff, in our DFT code, 3 runs (106 atoms): 211 to 248 s each on one H200.", "a stretch of the search for hops, in r²SCAN at the searches' cutoff, in our DFT code, 6 runs (106 atoms): 645 to 4,233 s each on one H200.", "single points in r²SCAN, with the search for lower states, in our DFT code, 11 runs (105 to 106 atoms): 260 to 1,845 s each on 8 vCPUs (AMD EPYC).", "single points in r²SCAN, then r²SCAN+rVV10, then PBEsol, with the search for lower states, in our DFT code, 9 runs (106 atoms): 409 to 1,257 s each on 8 vCPUs (AMD EPYC, Intel Xeon).", "single points in HSE06, then DD-PBE0, with the search for lower states, in our DFT code, 9 runs (106 atoms): 34 to 85 s each on one H200.", "relaxations of the film with the guest taken out, in r²SCAN at the searches' cutoff, in our DFT code, 3 runs (105 atoms): 256 to 504 s each on 4 vCPUs (AMD EPYC, Intel Xeon).", "searches for saddles and their ends with a learned potential, and not DFT, 4 runs (106 atoms): 722 to 868 s each on one shared H100.", "saddles from proposed paths, in r²SCAN at the searches' cutoff, in our DFT code, 2 runs (106 atoms): 338 to 844 s each on one H200.", "bands that could complete a lower chain, in r²SCAN at the searches' cutoff, in our DFT code (106 atoms): 77 s on one H100."]}